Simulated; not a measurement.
{"formula": "Ca2Au7Al12", "space_group": "P-3", "property": "plasma frequency and Fermi velocity", "method": {"name": "r²SCAN", "program": "The DFT code and BoltzTraP2 26.3.1", "known_error": "In our tests on 28 metals, its plasma frequencies missed the measured ones by 13% in the median and were mostly too high, most of all in the magnets Fe and FeSn, at 1.7 and 2.6 times the measured."}, "notes": ["BoltzTraP2 interpolated the bands from 2042 irreducible k-points. The sums over the Fermi surface are at 300 K, without spin–orbit coupling. The plasma frequency is Drude's, unscreened. All electrons are taken to have one mean free path λ, which isn't calculated. Correlations that make electrons heavier are left out."], "values": {"plasma_frequency_eV": 4.48, "rms_fermi_velocity_1e5_m_per_s": 6.62, "resistivity_times_mean_free_path_1e-16_ohm_m2": 17.3, "lowest_plasma_frequency_eV": 4.16, "highest_plasma_frequency_eV": 5.07, "resistivity_times_mean_free_path_along_best_axis_1e-16_ohm_m2": 13.6, "resistivity_times_mean_free_path_along_worst_axis_1e-16_ohm_m2": 19.9}, "structure": {"cell": {"a": 10.457, "c": 4.081}, "sites": [["Ca", "2d", "1/3", "2/3", 0.2391], ["Au", "1a", 0, 0, 0], ["Au", "6g", 0.1226, 0.4116, 0.7374], ["Al", "6g", 0.0501, 0.616, 0.7506], ["Al", "6g", 0.1147, 0.8468, 0.2347]], "relaxed_in": "r²SCAN", "starting_structure": "a calculated one from the Alexandria database"}, "ground_state": {"method": "r²SCAN", "program": "dft", "energy_above_hull_meV_per_atom": 50, "magnetic_order": "none"}, "notes_on_the_results": {"notes": ["The plasma frequency is 4.16 eV in the ab plane and 5.07 along c, with a root mean square of 4.48. On their own k-mesh, these sums have 0.32 states per eV and atom at the Fermi level.", "The resistivity times λ is 19.9 × 10⁻¹⁶ Ω m² in the ab plane and 13.6 along c, with a harmonic mean of 17.3."]}, "run_times": {"this_property": ["r²SCAN single point with band energies, 11 runs (21 atoms, 144 k-points): from 16 s (bands at 50 k-points) to 88 s (bands at 320 k-points) on 16 vCPUs, summing to 7.7 min.", "BoltzTraP2, band interpolation and Boltzmann transport, 5 runs (21 atoms, 11 bands): from 3 s (50 irreducible k-points) to 23 s (2,042 irreducible k-points) on 4 vCPUs (Intel Xeon), summing to 45 s.", "Together these used 2.1 vCPU-hours."]}}